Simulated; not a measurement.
{"formula": "Cs2MnV2O6Cl2", "space_group": "Cmm2", "property": "magnetic ground state among collinear orders", "method": {"name": "r²SCAN+U (U = 1.7 eV on Mn and 1 eV on V)", "program": "dft", "known_error": "On oxides and halides with a U in our tests, it told rightly whether a magnet has a net moment or is an antiferromagnet in 158 of 184, missed measured ordered moments by 0.3 μB on average, and gave an order to 10 of 11 that really have none. Its competing phases and elements may have used one too. Put on one zero, their energies agreed within 0.13 meV per atom in nine of ten, but about one magnetic run in fifty ended in another state."}, "notes": ["The moments are spins alone, and a site's is that within a sphere whose radius is about 0.4 of its atom's shortest bond.", "In our tests on oxides of divalent Mn or Ni, the gap in r²SCAN with a U was mostly too narrow, by up to 1.8 eV."], "caution": "Some of these results are doubtful; see the notes after them.", "structure": {"cell": {"a": 5.584, "b": 17.832, "c": 5.52}, "sites": [["Cs", "4e", 0, 0.3717, 0], ["Mn", "2a", 0, 0, 0.4777], ["V", "4e", 0, 0.1988, 0.4928], ["O", "4c", 0.25, 0.25, 0.3769], ["O", "4e", 0, 0.1104, 0.3913], ["O", "4e", 0, 0.2006, 0.7856], ["Cl", "2a", 0, 0, 0.9203], ["Cl", "2b", 0, 0.5, 0.4769]], "relaxed_in": "r²SCAN+U (U = 1.7 eV on Mn and 1 eV on V)", "starting_structure": "a calculated one from the Materials Project"}, "values": {"magnetic_order": "antiferromagnetic", "kind_of_order_is_decided_in_this_method": true, "net_moment_μB_per_formula_unit": 0.0, "site_moments_μB": {"Mn": [4.07, -4.07], "V": [0.03, -0.03]}, "list_of_orders": [{"order": "the ground state's order (spins opposed in all of the Mn–Mn pairs at 5.52 Å, all at 5.58 Å and half at 9.34 Å)", "energy_meV_per_magnetic_atom": -15.5}, {"order": "spins opposed in none of the Mn–Mn pairs at 5.52 Å, all at 5.58 Å and half at 9.34 Å", "energy_meV_per_magnetic_atom": -8.8}, {"order": "spins opposed in all of the Mn–Mn pairs at 5.52 Å, none at 5.58 Å and none at 9.34 Å", "energy_meV_per_magnetic_atom": -7.1}, {"order": "spins opposed in all of the Mn–Mn pairs at 5.52 Å, none at 5.58 Å and all at 9.34 Å", "energy_meV_per_magnetic_atom": -7.0}, {"order": "parallel spins", "energy_meV_per_magnetic_atom": 0}]}, "ground_state": {"method": "r²SCAN+U", "program": "dft", "energy_above_hull_meV_per_atom": 4}, "notes_on_the_results": {"notes": ["By their coarse meshes of k-points, the list's energies can be several meV off.", "Spins are opposed in all of the Mn–Mn pairs at 5.52 Å and in all at 5.58 Å. The spins form alternating (111) layers, 3.8 Å apart. The pairs that Cl bridges at over 140° are Mn–Cl–Mn at 5.52 Å (180°) and 5.58 Å (180°), all opposed.", "This is the lowest state found from six collinear starts. The list's distances and energies, per Mn, are from rougher runs with fewer k-points, on the structure relaxed from parallel spins. With the full k-points, and relaxed only where that promised a gain, this state lies 15.4 meV per Mn below parallel spins. Relaxing this order promised next to no gain, so its structure is the one to which the parallel start relaxed. The list leaves out further states, from +0.1 up."]}}